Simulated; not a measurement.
{"formula": "Ni6GaGe", "space_group": "P4/mmm", "property": "Bader charges", "method": {"name": "r²SCAN, with Bader's analysis of the density", "program": "our DFT code", "known_error": "In our tests on over 100 crystals, our DFT code's and VASP's mean charges of an element differed by 0.01 e in the median, and by about 0.3 e at most, in perchlorates, where our DFT code's match a calculation with all the electrons."}, "notes": ["Sites are numbered by element in the order of the structure's list, and are given only where an element's atoms differ by 0.05 e or more.", "A Bader charge is not an oxidation state: in a salt it's usually smaller, and in an alloy it also counts how the atoms share the space.", "Our own script averages the atoms' charges, and gives any maximum of the density on a bond between two like atoms of a non-metal or metalloid to those atoms.", "Electrons between the atoms, as in an electride, count as an atom's unless the density has a maximum there."], "caution": "The crystal's structure or ground state is in some doubt; see the notes after the results.", "values": {"mean_charges_e": {"Ni": -0.11, "Ga": 0.46, "Ge": 0.22}, "charges_of_unlike_sites_e": {"Ni1": -0.14, "Ni2": -0.08, "Ni3": -0.11}, "mean_basin_volumes_Å3": {"Ni": 10.9, "Ga": 10.9, "Ge": 12.3}}, "structure": {"cell": {"a": 3.536, "c": 7.073}, "sites": [["Ni", "1a", 0, 0, 0], ["Ni", "1b", 0, 0, 0.5], ["Ni", "4i", 0, 0.5, 0.2512], ["Ga", "1c", 0.5, 0.5, 0], ["Ge", "1d", 0.5, 0.5, 0.5]], "relaxed_in": "r²SCAN", "starting_structure": "a calculated one from the Materials Project"}, "ground_state": {"method": "r²SCAN", "program": "our DFT code", "energy_above_hull_meV_per_atom": 0, "magnetic_order": "ferromagnetic"}, "notes_on_the_results": {"notes": ["The remaining notes are on the crystal's structure and ground state.", "DFT often gives a metal weak moments that the real one lacks, so this one's may not be real."]}, "run_times": {"this_property": ["Our DFT code, r²SCAN single point with Bader charges (8 atoms, 968 k-points, spin-polarised): 55 s on 4 vCPUs (AMD EPYC)."]}}